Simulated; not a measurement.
{"formula": "Cu2CdSiS4", "space_group": "I-42m", "property": "Pockels effect", "method": {"name": "r²SCAN perturbation theory for χ⁽²⁾, the Raman tensors, the Born charges and the vibrations at Γ, in a clamped cell at 0 K and at low optical frequency", "program": "The DFT code, with our own scripts for combining those by Veithen, Gonze and Ghosez's formula", "known_error": "In our tests on three crystals whose gaps in r²SCAN are under 1.5 eV, CdSe's r was 0.9 times the measured one, GaAs's 1.4 times, and CuCl's had the wrong sign."}, "notes": ["r is in Voigt's notation, with x, y and z along a, b and c. Symmetry gives the entries that aren't listed, and all change sign in the inverted crystal.", "Each largest value is over all polarisations of the light and directions of the field. The field's sense, which isn't given, is the one that makes r positive, and its parts' signs follow that.", "A field E changes the refractive index n by −n³rE/2.", "Copper's filled 3d levels lie too high in r²SCAN, which often makes the gap far too narrow, so the electrons' response may be several times too large.", "The remaining notes are on the crystal's structure and ground state.", "r²SCAN puts Cu's and Ag's filled d levels too high, so such a compound's gap is typically 0.6 to 1.1 eV too narrow, and can close."], "structure": {"cell": {"a": 5.457, "c": 10.252}, "sites": [["Cu", "4d", 0, 0.5, 0.25], ["Cd", "2a", 0, 0, 0], ["Si", "2b", 0, 0, 0.5], ["S", "8i", 0.2186, 0.2186, 0.3705]], "relaxed_in": "r²SCAN", "starting_structure": "a calculated one from the Alexandria database"}, "values": {"largest_r_pm_per_V": 1.44, "largest_n3r_pm_per_V": 25.6, "largest_n3r_over_the_permittivity_along_the_field_pm_per_V": 2.64, "of_the_largest_r": {"light_polarised": "at θ = 49° from z and φ = 45° from x", "field": "at θ = 69° from z and φ = 45° from x", "electrons_part_pm_per_V": 0.42, "ions_part_pm_per_V": 1.03, "clamped_permittivity_along_the_field": 9.73, "vibrations_that_give_most": [{"frequency_cm-1": 281, "part_pm_per_V": 0.86, "kinetic_energy": "79% on S, 11% on Si and 10% on Cu"}, {"frequency_cm-1": 184, "part_pm_per_V": 0.32, "kinetic_energy": "41% on S, 26% on Cu, 17% on Si and 16% on Cd"}]}, "r_pm_per_V": {"r41": 1.36, "r63": 0.93}, "electrons_parts_pm_per_V": {"r41": 0.37, "r63": 0.37}, "ions_parts_pm_per_V": {"r41": 0.99, "r63": 0.56}, "refractive_indices_for_light_polarised": {"across c": 2.61, "along c": 2.606}}, "ground_state": {"method": "r²SCAN", "program": "dft", "energy_above_hull_meV_per_atom": 0, "magnetic_order": "none"}, "notes_on_the_results": {"notes": ["The electrons' response keeps r²SCAN's own gap, which is about 1.4 eV on its k-mesh, though a mesh can miss the band edges. The cell is clamped, as above its acoustic resonances, so the part that a piezoelectric strain adds is left out.", "The product n³r is largest for about the same light and field as r.", "The ratio of n³r to the clamped permittivity along the field is largest for about the same light and field as r."]}, "run_times": {"this_property": ["r²SCAN DFPT Raman tensors and χ⁽²⁾ with their ground state (8 atoms, 5×5×5 k-mesh, 8×8×8 k-mesh for the density and further k-points of its own for the field's response): 4.2 min on 16 vCPUs (AMD EPYC).", "r²SCAN DFPT Γ-point phonons, permittivity and Born charges with their ground state (8 atoms, 147 k-points, further k-points of its own for the field's response): 37 s on 16 vCPUs (AMD EPYC).", "Together these used 77 vCPU-minutes."]}}